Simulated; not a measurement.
{"series": "On fluorinated α-Al₂O₃(0001), with 15.3 F per nm², a reagent hands one I to one Al atom, and leaves with one of the surface's halogen atoms", "what_changes": "the reagent", "about": "These values are gathered from the members' own records, and the series may have further members that aren't given here. A pair of members is compared in the methods that have both. The methods disagree on it if two put it in opposite orders, each by more than any stated margin, and it's otherwise too close to tell if one is within that margin. Signs are counted likewise. A percentage is null where the mean size is within the margin. Agreement between methods doesn't show that they're right.", "quantities": [{"quantity": "the adsorption energy, in eV", "methods_and_checks": ["A model of a step in thermal atomic layer etching. Materials and reagents are varied systematically, so this pair needn't be a known or workable etch. A star marks what is bound to the surface. Each gas is the one written molecule, though some would condense or form dimers, as those of Al and Ga do strongly. Plane-wave PAW DFT on slabs in the DFT code, with no zero-point terms. A learned potential proposed the structures, r²SCAN+rVV10 converged them, and any other method is a single point on those. This sort missed our check against the temperatures at which chlorosilanes begin to exchange Cl for F on fluoride powders, which tests only an order. Over 14 cases, the path's highest point over the free reagent in r²SCAN+rVV10 put 16 of 22 like pairs (73%) in the measured order, where the mark was 75% and chance gives 50%. No other reagent or sort of surface was tested. Si(CH₃)₄, which doesn't react, lay above SiCl₄ on 5 of the 5 fluorides that have both values, where the mark was 5 of 6. No single step's measured barrier was found. RPBE has no dispersion term, so can put a state that dispersion binds, as it does a large adsorbed molecule, far too high. The methods' agreement is therefore also counted without it. A search with twice the effort and another seed led DFT to a highest saddle or a product over 0.1 eV lower in 8 of 28 repeated cases (by up to 1.19 eV), and to another sort of outcome in 3. On bare oxides alone, it found a lower one in 4 of 7. "], "members": [{"member": "BI₃", "note": "F* + BI₃ → I* + BFI₂. Its own record lists a doubt.", "r²SCAN+rVV10": -0.4, "HSE06-D3(BJ)": -0.64, "rev-vdW-DF2": -0.35, "RPBE": 0.22, "ωB97M-V": -0.46}, {"member": "HI", "note": "F* + HI → I* + HF. Its own record lists a doubt.", "r²SCAN+rVV10": -0.16, "HSE06-D3(BJ)": -0.24, "rev-vdW-DF2": -0.14, "RPBE": 0.08, "ωB97M-V": -0.17}], "agreement": {"margin": 0.03, "all methods but RPBE": {"on_each_member's_sign": {"agree": 2, "disagree": 0}, "on_each_pair's_order": {"agree": 1, "disagree": 0}}, "all methods": {"on_each_member's_sign": {"agree": 0, "disagree": 2}, "on_each_pair's_order": {"agree": 0, "disagree": 1}}, "HSE06-D3(BJ) against r²SCAN+rVV10": {"on_each_member's_sign": {"agree": 2, "disagree": 0}, "on_each_pair's_order": {"agree": 1, "disagree": 0}, "mean_difference": -0.16, "mean_absolute_difference_as_percent_of_the_mean_size": 57.1, "mean_absolute_difference_in_changes_between_members_as_percent_of_their_mean_size": 66.7}, "rev-vdW-DF2 against r²SCAN+rVV10": {"on_each_member's_sign": {"agree": 2, "disagree": 0}, "on_each_pair's_order": {"agree": 1, "disagree": 0}, "mean_difference": 0.035, "mean_absolute_difference_as_percent_of_the_mean_size": 12.5, "mean_absolute_difference_in_changes_between_members_as_percent_of_their_mean_size": 12.5}, "ωB97M-V against r²SCAN+rVV10": {"on_each_member's_sign": {"agree": 2, "disagree": 0}, "on_each_pair's_order": {"agree": 1, "disagree": 0}, "mean_difference": -0.035, "mean_absolute_difference_as_percent_of_the_mean_size": 12.5, "mean_absolute_difference_in_changes_between_members_as_percent_of_their_mean_size": 20.8}, "RPBE against r²SCAN+rVV10": {"on_each_member's_sign": {"agree": 0, "disagree": 2}, "on_each_pair's_order": {"agree": 0, "disagree": 1}, "mean_difference": 0.43, "mean_absolute_difference_as_percent_of_the_mean_size": 153.6, "mean_absolute_difference_in_changes_between_members_as_percent_of_their_mean_size": 158.3}}}, {"quantity": "the reaction energy, in eV", "methods_and_checks": ["A model of a step in thermal atomic layer etching. Materials and reagents are varied systematically, so this pair needn't be a known or workable etch. A star marks what is bound to the surface. Each gas is the one written molecule, though some would condense or form dimers, as those of Al and Ga do strongly. Plane-wave PAW DFT on slabs in the DFT code, with no zero-point terms. A learned potential proposed the structures, r²SCAN+rVV10 converged them, and any other method is a single point on those. This sort missed our check against the temperatures at which chlorosilanes begin to exchange Cl for F on fluoride powders, which tests only an order. Over 14 cases, the path's highest point over the free reagent in r²SCAN+rVV10 put 16 of 22 like pairs (73%) in the measured order, where the mark was 75% and chance gives 50%. No other reagent or sort of surface was tested. Si(CH₃)₄, which doesn't react, lay above SiCl₄ on 5 of the 5 fluorides that have both values, where the mark was 5 of 6. No single step's measured barrier was found. RPBE has no dispersion term, so can put a state that dispersion binds, as it does a large adsorbed molecule, far too high. The methods' agreement is therefore also counted without it. A search with twice the effort and another seed led DFT to a highest saddle or a product over 0.1 eV lower in 8 of 28 repeated cases (by up to 1.19 eV), and to another sort of outcome in 3. On bare oxides alone, it found a lower one in 4 of 7. "], "members": [{"member": "BI₃", "note": "F* + BI₃ → I* + BFI₂. The surface after is in the lowest form that was found with the ligand on that atom, and not the path's own. Its own record lists a doubt.", "r²SCAN+rVV10": 1.14, "rev-vdW-DF2": 1.11, "RPBE": 1.38, "HSE06-D3(BJ)": 0.88, "ωB97M-V": 0.96}, {"member": "HI", "note": "F* + HI → I* + HF. Its own record lists a doubt.", "r²SCAN+rVV10": 1.92, "HSE06-D3(BJ)": 1.54, "rev-vdW-DF2": 1.84, "RPBE": 2.09, "ωB97M-V": 1.78}], "agreement": {"margin": 0.03, "all methods but RPBE": {"on_each_member's_sign": {"agree": 2, "disagree": 0}, "on_each_pair's_order": {"agree": 1, "disagree": 0}}, "all methods": {"on_each_member's_sign": {"agree": 2, "disagree": 0}, "on_each_pair's_order": {"agree": 1, "disagree": 0}}, "rev-vdW-DF2 against r²SCAN+rVV10": {"on_each_member's_sign": {"agree": 2, "disagree": 0}, "on_each_pair's_order": {"agree": 1, "disagree": 0}, "mean_difference": -0.055, "mean_absolute_difference_as_percent_of_the_mean_size": 3.6, "mean_absolute_difference_in_changes_between_members_as_percent_of_their_mean_size": 6.4}, "HSE06-D3(BJ) against r²SCAN+rVV10": {"on_each_member's_sign": {"agree": 2, "disagree": 0}, "on_each_pair's_order": {"agree": 1, "disagree": 0}, "mean_difference": -0.32, "mean_absolute_difference_as_percent_of_the_mean_size": 20.9, "mean_absolute_difference_in_changes_between_members_as_percent_of_their_mean_size": 15.4}, "ωB97M-V against r²SCAN+rVV10": {"on_each_member's_sign": {"agree": 2, "disagree": 0}, "on_each_pair's_order": {"agree": 1, "disagree": 0}, "mean_difference": -0.16, "mean_absolute_difference_as_percent_of_the_mean_size": 10.5, "mean_absolute_difference_in_changes_between_members_as_percent_of_their_mean_size": 5.1}, "RPBE against r²SCAN+rVV10": {"on_each_member's_sign": {"agree": 2, "disagree": 0}, "on_each_pair's_order": {"agree": 1, "disagree": 0}, "mean_difference": 0.205, "mean_absolute_difference_as_percent_of_the_mean_size": 13.4, "mean_absolute_difference_in_changes_between_members_as_percent_of_their_mean_size": 9.0}}}]}